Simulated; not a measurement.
{"title": "Infrared bands before and after a step. Co-reactant's ligand exchange, on α-cristobalite SiO₂(101) with 4.9 single silanols per nm²: first Ru(EtCp)(dmpd) binds at O–H and loses dmpd as Hdmpd; and in this step N₂H₄ replaces the grafted group's EtCp with NHNH₂, releasing EtCpH", "sort": "co-reactant's ligand exchange", "process": "Steps of this sort occur in a co-reactant's half-cycle of atomic layer deposition. These molecules and this surface are one of many combinations that were calculated for comparison, and need not be a working process.", "equation": "O–Ru(EtCp)* + N₂H₄ → O–Ru(NHNH₂)* + EtCpH", "notation": "A star marks what is bound to the surface. The atoms before a grafted atom count the surface's hydrogens that its ligands have taken, and it may be bonded to more. EtCp is ethylcyclopentadienyl and dmpd is 2,4-dimethylpentadienyl.", "surface": "α-cristobalite SiO₂(101) with 4.9 single silanols per nm², carrying the product of O–H* + Ru(EtCp)(dmpd) → O–Ru(EtCp)* + Hdmpd. Its Ru atom is bonded to one O and one OH of the face's own", "molecules": ["Ru(EtCp)(dmpd), (2,4-dimethylpentadienyl)(ethylcyclopentadienyl)ruthenium (DER)", "N₂H₄, hydrazine", "EtCpH, 1-ethylcyclopentadiene"], "series": [{"series": "on α-cristobalite SiO₂(101) with 4.9 single silanols per nm²: first Ru(EtCp)(dmpd) binds at O–H and loses dmpd as Hdmpd; and in this step HY replaces the grafted group's EtCp with Y, releasing EtCpH", "what_changes": "the molecule HY", "here": "N₂H₄"}], "method": {"structures": "The slab was cut from the bulk crystal, with two sheets of tetrahedra. Its lowest layers are held at the bulk's places, and their cut bonds are capped with H. Its top was annealed with the learned potential PET-MAD-S 1.6, and r²SCAN+rVV10 then chose among several forms. The cell has r²SCAN+rVV10's own lattice constants. A learned potential (or in a few steps a rule) proposed the step's product, and r²SCAN+rVV10 in our DFT code relaxed it and the surface before the step. Lower forms may exist. The periodic cell is 12.86 by 12.86 Å at 99°, with about 10 Å of vacuum along z. For this record each method relaxed all but the 40 held atoms again, in that same cell, by our quasi-Newton optimiser on VASP's forces, to 0.015 eV/Å unless a doubt says otherwise.", "dft": "Plane-wave PAW DFT in VASP 6.6.1, with a cutoff of 520 eV, the Γ point alone, Gaussian smearing of 0.01 eV, a dipole correction, and no spin unless a note says so. A value is r²SCAN+rVV10's unless it names another method.", "vibrations": "Each method's force constants are from central differences of its forces, at ±0.03 Å, or ±0.015 Å for an H on C, N, O, F or another H. Only the atoms whose positions are listed move: the added and the reacting groups, some other groups whose bond to H the step stretches, shortens or turns, and some of the atoms that hold them. The others are held in place, and atoms that a translation of the slab relates share their constants.", "bands": "A band gathers nearby modes with one assignment, and gives their summed intensity and their mean wavenumber, weighted by the intensities of r²SCAN+rVV10's modes. Another method's modes, and those with every moving H replaced by D, are matched by overlap, and left out where that is poor. Modes under 300 cm⁻¹ aren't given, nor the slab's own, nor most that are dark because like groups move out of phase. A band's coupling is the kinetic energy that the held neighbours would have as free masses, as a share of its own. It's stated from 4%, where the band is less sure, and the band is left out from 8%, or from 30% for a ligand's own motion. Some that are given still lie among the slab's own phonons, and would mix with them.", "assignments": "Our code makes the assignments, by each bond's share of the potential energy and the bends' kinetic energies. Shares are rough for bends, and for bonds in a ring or a bridge, so a name with a share under half is unsure too. “On” lists a group's bonded neighbours, and a dash says nothing of a bond's order. Symmetric and antisymmetric compare a bridge's bonds to like atoms, and otherwise the like bonds of the atom that is named first. A skeletal bend changes the directions of the named atom's bonds to heavy atoms. Its share is scaled down above 1100 cm⁻¹, where such motion is mostly recoil. A group is called hydrogen-bonded if its H points towards a C, N, O or F within 2.2 Å, and weakly so within 2.6 Å. Those limits are 2.3 and 2.9 Å for a heavier chalcogen or halogen, and 1.8 and 2.05 Å for a hydride. A force constant is the Cartesian one between the bond's two atoms, along the bond, and not a valence one.", "intensities": "An intensity is the usual double-harmonic one, per mole of cells, for only the named directions of the field. The normal one is from the slope of the whole cell's dipole, so it includes the slab's screening, and is that for a field in the vacuum. That slope is found from the forces in fields of ±0.1 V/Å in PBEsol, and otherwise from the displacements. The in-plane one sums both directions, from PBEsol's Born charges by perturbation theory, with no dipole correction. These are rough on so few k-points, and what their sum misses zero by is taken off the slab's own heavy atoms. No in-plane one is given for a structure with spin, a gap under 0.5 eV or Born charges that failed our checks, where a band that looks weak may be strong for a field along the surface.", "anharmonicity": "“With anharmonicity” is an estimate for stretches of H, which takes each bond as a Morse oscillator whose exponent is from DFT's forces at ±0.06 Å, with one exponent for all of a carbon's H. It's rough for hydrogen-bonded groups."}, "known_errors": ["Against 27 measured bands of groups on oxides and nitrides, mostly as powders or films, r²SCAN+rVV10's wavenumbers (with anharmonicity for stretches of H, and otherwise harmonic) are a median 1.5% off, or 27 cm⁻¹, with 11 too high. 25 are within 6%, and the worst is 9% off. Of 24 differences of 20 cm⁻¹ or more between like bands, 19 have the right sign, and their median error is 60%. 2 more measured bands couldn't be matched with a calculated one. 1 hadn't finished, and couldn't turn the verdict. That missed our marks, which were a median of 2.5%, nine in ten within 6%, four signs in five, and differences to 50%.", "Intensities weren't checked on surfaces. In 21 measured bands of 8 small gases, r²SCAN+rVV10's are a median 18% off, and lie between 0.7 and 1.6 times the measured ones, which are themselves unsure by 10 to 20%.", "The former's intensities of over 10 km/mol changed by a median of under 1% (at most 87%).", "The former's intensities of over 10 km/mol changed by a median 3% (at most 25%).", "Wavenumbers are unscaled, and are for this one structure at rest, with its periodic images moving in phase. Overtones, Fermi resonances, line widths, temperature, other conformers and sites, and coupling to groups that are held are all left out."], "before_the_step": {"moving_atoms": "RuSi₄C₇H₁₂O₄", "modes_given": "50 of 84", "bands": [{"assignment": "O–H stretch of OH on Ru and Si", "at": "O104", "modes": 1, "harmonic_per_cm": {"r²SCAN+rVV10": 3789, "rev-vdW-DF2": 3665, "PBEsol": 3492}, "with_anharmonicity_per_cm": 3604, "harmonic_with_D_per_cm": 2758, "bond_Å": {"r²SCAN+rVV10": 0.963, "rev-vdW-DF2": 0.974, "PBEsol": 0.984}, "force_constant_eV_per_Å2": 48.8}, {"assignment": "O–H stretch of weakly hydrogen-bonded OH on Si", "at": "O100", "modes": 1, "harmonic_per_cm": {"r²SCAN+rVV10": 3684, "rev-vdW-DF2": 3521, "PBEsol": 3474}, "with_anharmonicity_per_cm": 3485, "harmonic_with_D_per_cm": 2683, "bond_Å": {"r²SCAN+rVV10": 0.969, "rev-vdW-DF2": 0.982, "PBEsol": 0.986}, "force_constant_eV_per_Å2": 46.7, "hydrogen_bond": "2.31 Å from H to O"}, {"assignment": "O–H stretch of hydrogen-bonded OH on Si", "at": "O105", "modes": 1, "harmonic_per_cm": {"r²SCAN+rVV10": 3520, "rev-vdW-DF2": 3356, "PBEsol": 3264}, "with_anharmonicity_per_cm": 3295, "harmonic_with_D_per_cm": 2566, "bond_Å": {"r²SCAN+rVV10": 0.977, "rev-vdW-DF2": 0.99, "PBEsol": 0.997}, "force_constant_eV_per_Å2": 43.2, "hydrogen_bond": "2.08 Å from H to O"}, {"assignment": "C–H stretch of CH on two C and Ru", "at": "C113 C117 C118 C119", "modes": 4, "harmonic_per_cm": {"r²SCAN+rVV10": 3208, "rev-vdW-DF2": 3123, "PBEsol": 3131}, "range_per_cm": [3192, 3216], "with_anharmonicity_per_cm": 3080, "harmonic_with_D_per_cm": 2377, "normal_intensity_km_per_mol": {"r²SCAN+rVV10": 3.0, "rev-vdW-DF2": 3.1, "PBEsol": 1.7}, "in_plane_intensity_km_per_mol": {"PBEsol": 4.9}, "bond_Å": {"r²SCAN+rVV10": 1.082, "rev-vdW-DF2": 1.09, "PBEsol": 1.092}, "force_constant_eV_per_Å2": 33.5}, {"assignment": "antisymmetric C–H stretch of CH₃ on C", "at": "C116", "modes": 2, "harmonic_per_cm": {"r²SCAN+rVV10": 3103, "rev-vdW-DF2": 3015, "PBEsol": 3033}, "range_per_cm": [3094, 3113], "by_field_per_cm": {"normal": 3094, "in_plane": 3112}, "with_anharmonicity_per_cm": 2975, "harmonic_with_D_per_cm": 2298, "normal_intensity_km_per_mol": {"r²SCAN+rVV10": 16, "rev-vdW-DF2": 15, "PBEsol": 9.1}, "in_plane_intensity_km_per_mol": {"PBEsol": 17}, "bond_Å": {"r²SCAN+rVV10": 1.092, "rev-vdW-DF2": 1.101, "PBEsol": 1.103}, "force_constant_eV_per_Å2": 30.0}, {"assignment": "antisymmetric C–H stretch of CH₂ on two C", "at": "C115", "modes": 1, "harmonic_per_cm": {"r²SCAN+rVV10": 3035, "rev-vdW-DF2": 2951, "PBEsol": 2963}, "with_anharmonicity_per_cm": 2906, "harmonic_with_D_per_cm": 2245, "normal_intensity_km_per_mol": {"r²SCAN+rVV10": 3.9, "rev-vdW-DF2": 3.5, "PBEsol": 1.9}, "in_plane_intensity_km_per_mol": {"PBEsol": 4.2}, "bond_Å": {"r²SCAN+rVV10": 1.097, "rev-vdW-DF2": 1.106, "PBEsol": 1.107}, "force_constant_eV_per_Å2": 28.8}, {"assignment": "symmetric C–H stretch of CH₃ on C", "at": "C116", "modes": 1, "harmonic_per_cm": {"r²SCAN+rVV10": 3022, "rev-vdW-DF2": 2941, "PBEsol": 2952}, "with_anharmonicity_per_cm": 2894, "harmonic_with_D_per_cm": 2172, "normal_intensity_km_per_mol": {"r²SCAN+rVV10": 1.4, "rev-vdW-DF2": 0.9, "PBEsol": 0.0}, "in_plane_intensity_km_per_mol": {"PBEsol": 19}, "bond_Å": {"r²SCAN+rVV10": 1.093, "rev-vdW-DF2": 1.102, "PBEsol": 1.103}, "force_constant_eV_per_Å2": 29.8}, {"assignment": "symmetric C–H stretch of CH₂ on two C", "at": "C115", "modes": 1, "harmonic_per_cm": {"r²SCAN+rVV10": 2990, "rev-vdW-DF2": 2901, "PBEsol": 2920}, "with_anharmonicity_per_cm": 2861, "harmonic_with_D_per_cm": 2178, "normal_intensity_km_per_mol": {"r²SCAN+rVV10": 0.7, "rev-vdW-DF2": 1.1, "PBEsol": 2.6}, "in_plane_intensity_km_per_mol": {"PBEsol": 16}, "bond_Å": {"r²SCAN+rVV10": 1.099, "rev-vdW-DF2": 1.108, "PBEsol": 1.109}, "force_constant_eV_per_Å2": 28.2}, {"assignment": "antisymmetric deformation of CH₃ on C", "at": "C116", "share_percent": 78, "modes": 2, "harmonic_per_cm": {"r²SCAN+rVV10": 1496, "rev-vdW-DF2": 1454, "PBEsol": 1426}, "range_per_cm": [1486, 1499], "by_field_per_cm": {"normal": 1488, "in_plane": 1499}, "harmonic_with_D_per_cm": 1069, "normal_intensity_km_per_mol": {"r²SCAN+rVV10": 5.3, "rev-vdW-DF2": 5.3, "PBEsol": 6.0}, "in_plane_intensity_km_per_mol": {"PBEsol": 3.0}}, {"assignment": "C–C stretch of CH on two C and Ru", "at": "C113 C117", "share_percent": 26, "mixed_with": "bend of CH on two C and Ru (26%)", "modes": 1, "harmonic_per_cm": {"r²SCAN+rVV10": 1482, "rev-vdW-DF2": 1444}, "normal_intensity_km_per_mol": {"r²SCAN+rVV10": 0.9, "rev-vdW-DF2": 0.2}, "bond_Å": {"r²SCAN+rVV10": 1.439, "rev-vdW-DF2": 1.444, "PBEsol": 1.442}, "force_constant_eV_per_Å2": 26.6}, {"assignment": "scissor of CH₂ on two C", "at": "C115", "share_percent": 68, "modes": 1, "harmonic_per_cm": {"r²SCAN+rVV10": 1462, "rev-vdW-DF2": 1420, "PBEsol": 1395}, "normal_intensity_km_per_mol": {"r²SCAN+rVV10": 2.0, "rev-vdW-DF2": 1.9, "PBEsol": 0.6}, "in_plane_intensity_km_per_mol": {"PBEsol": 12}}, {"assignment": "umbrella of CH₃ on C", "at": "C116", "share_percent": 33, "mixed_with": "bend of CH on two C and Ru (28%); C–C stretch of CH on two C and Ru (18%)", "modes": 2, "harmonic_per_cm": {"r²SCAN+rVV10": 1396, "rev-vdW-DF2": 1361, "PBEsol": 1355}, "range_per_cm": [1385, 1397], "normal_intensity_km_per_mol": {"r²SCAN+rVV10": 0.1, "rev-vdW-DF2": 0.2, "PBEsol": 1.1}, "in_plane_intensity_km_per_mol": {"PBEsol": 8.8}}, {"assignment": "C–C stretch of CH on two C and Ru", "at": "C113 C117 C118 C119", "share_percent": 53, "mixed_with": "bend of CH on two C and Ru (21%)", "modes": 2, "harmonic_per_cm": {"r²SCAN+rVV10": 1381, "rev-vdW-DF2": 1350, "PBEsol": 1359}, "range_per_cm": [1374, 1407], "harmonic_with_D_per_cm": 1338, "normal_intensity_km_per_mol": {"r²SCAN+rVV10": 0.8, "rev-vdW-DF2": 0.7, "PBEsol": 0.6}, "in_plane_intensity_km_per_mol": {"PBEsol": 3.2}, "bond_Å": {"r²SCAN+rVV10": 1.434, "rev-vdW-DF2": 1.439, "PBEsol": 1.439}, "force_constant_eV_per_Å2": 27.7}, {"assignment": "wag of CH₂ on two C", "at": "C115", "share_percent": 25, "mixed_with": "C–C stretch of CH on two C and Ru (23%); bend of CH on two C and Ru (22%)", "modes": 1, "harmonic_per_cm": {"r²SCAN+rVV10": 1326, "rev-vdW-DF2": 1293, "PBEsol": 1289}, "normal_intensity_km_per_mol": {"r²SCAN+rVV10": 0.2, "rev-vdW-DF2": 0.2, "PBEsol": 1.6}, "in_plane_intensity_km_per_mol": {"PBEsol": 9.2}}, {"assignment": "twist of CH₂ on two C", "at": "C115", "share_percent": 55, "mixed_with": "rock of CH₃ on C (24%)", "modes": 1, "harmonic_per_cm": {"r²SCAN+rVV10": 1281, "rev-vdW-DF2": 1242, "PBEsol": 1228}, "harmonic_with_D_per_cm": 978, "normal_intensity_km_per_mol": {"r²SCAN+rVV10": 0.0, "rev-vdW-DF2": 0.0, "PBEsol": 0.1}, "in_plane_intensity_km_per_mol": {"PBEsol": 3.4}}, {"assignment": "bend of CH on two C and Ru", "at": "C113 C117 C118 C119", "share_percent": 43, "mixed_with": "C–C stretch of CH on two C and Ru (22%)", "modes": 2, "harmonic_per_cm": {"r²SCAN+rVV10": 1221, "rev-vdW-DF2": 1190, "PBEsol": 1186}, "range_per_cm": [1206, 1235], "normal_intensity_km_per_mol": {"r²SCAN+rVV10": 1.2, "rev-vdW-DF2": 1.1, "PBEsol": 1.1}, "in_plane_intensity_km_per_mol": {"PBEsol": 3.2}}, {"assignment": "rock of CH₃ on C", "at": "C116", "share_percent": 37, "mixed_with": "C–C stretch of CH₃ on C (17%)", "modes": 2, "harmonic_per_cm": {"r²SCAN+rVV10": 1090, "rev-vdW-DF2": 1058, "PBEsol": 1048}, "range_per_cm": [1072, 1095], "harmonic_with_D_per_cm": 892, "normal_intensity_km_per_mol": {"r²SCAN+rVV10": 1.8, "rev-vdW-DF2": 2.6, "PBEsol": 2.0}}, {"assignment": "bend of OH on Si", "at": "O105", "modes": 1, "harmonic_per_cm": {"r²SCAN+rVV10": 1049, "rev-vdW-DF2": 1041, "PBEsol": 1050}}, {"assignment": "bend of CH on two C and Ru", "at": "C113 C117 C118 C119", "share_percent": 50, "mixed_with": "C–C stretch of CH on two C and Ru (23%)", "modes": 3, "harmonic_per_cm": {"r²SCAN+rVV10": 1021, "rev-vdW-DF2": 996, "PBEsol": 995}, "range_per_cm": [1016, 1069]}, {"assignment": "Si–O stretch of O on Ru and Si", "at": "O98", "share_percent": 60, "modes": 1, "harmonic_per_cm": {"r²SCAN+rVV10": 1017, "rev-vdW-DF2": 982, "PBEsol": 991}, "harmonic_with_D_per_cm": 1015, "bond_Å": {"r²SCAN+rVV10": 1.591, "rev-vdW-DF2": 1.604, "PBEsol": 1.603}, "force_constant_eV_per_Å2": 31.1}, {"assignment": "bend of OH on Si", "at": "O100", "share_percent": 69, "modes": 1, "harmonic_per_cm": {"r²SCAN+rVV10": 991, "rev-vdW-DF2": 985, "PBEsol": 1001}, "normal_intensity_km_per_mol": {"r²SCAN+rVV10": 1.8, "rev-vdW-DF2": 5.8, "PBEsol": 8.5}}, {"assignment": "C–C stretch of CH₃ on C", "at": "C116", "share_percent": 40, "mixed_with": "rock of CH₃ on C (19%)", "modes": 1, "harmonic_per_cm": {"r²SCAN+rVV10": 989, "rev-vdW-DF2": 965, "PBEsol": 963}, "normal_intensity_km_per_mol": {"r²SCAN+rVV10": 0.6, "rev-vdW-DF2": 0.0, "PBEsol": 1.0}, "bond_Å": {"r²SCAN+rVV10": 1.524, "rev-vdW-DF2": 1.529, "PBEsol": 1.521}, "force_constant_eV_per_Å2": 18.4}, {"assignment": "bend of OH on Ru and Si", "at": "O104", "modes": 1, "harmonic_per_cm": {"r²SCAN+rVV10": 969, "rev-vdW-DF2": 953, "PBEsol": 1026}}, {"assignment": "Si–O stretch of OH on Si", "at": "O100 O105", "modes": 2, "harmonic_per_cm": {"r²SCAN+rVV10": 919, "rev-vdW-DF2": 887, "PBEsol": 900}, "range_per_cm": [909, 927], "harmonic_with_D_per_cm": 923, "bond_Å": {"r²SCAN+rVV10": 1.629, "rev-vdW-DF2": 1.643, "PBEsol": 1.64}, "force_constant_eV_per_Å2": 26.2}, {"assignment": "Si–O stretch of OH on Ru and Si", "at": "O104", "share_percent": 76, "modes": 1, "harmonic_per_cm": {"r²SCAN+rVV10": 861, "rev-vdW-DF2": 830, "PBEsol": 846}, "harmonic_with_D_per_cm": 857, "bond_Å": {"r²SCAN+rVV10": 1.658, "rev-vdW-DF2": 1.673, "PBEsol": 1.667}, "force_constant_eV_per_Å2": 21.2}, {"assignment": "bend of CH on two C and Ru", "at": "C113 C117 C118 C119", "share_percent": 77, "modes": 5, "harmonic_per_cm": {"r²SCAN+rVV10": 855, "rev-vdW-DF2": 827, "PBEsol": 827}, "range_per_cm": [839, 913], "harmonic_with_D_per_cm": 666}, {"assignment": "skeletal bend at CH on two C and Ru", "at": "C113 C118", "share_percent": 34, "mixed_with": "bend of CH on two C and Ru (31%); skeletal bend at Ru on five C and two O (25%)", "modes": 1, "harmonic_per_cm": {"r²SCAN+rVV10": 824, "rev-vdW-DF2": 798, "PBEsol": 795}, "normal_intensity_km_per_mol": {"r²SCAN+rVV10": 0.1, "rev-vdW-DF2": 0.2, "PBEsol": 0.1}, "in_plane_intensity_km_per_mol": {"PBEsol": 0.0}}, {"assignment": "rock of CH₂ on two C", "at": "C115", "share_percent": 48, "mixed_with": "rock of CH₃ on C (33%)", "modes": 1, "harmonic_per_cm": {"r²SCAN+rVV10": 789, "rev-vdW-DF2": 766, "PBEsol": 756}, "harmonic_with_D_per_cm": 603, "normal_intensity_km_per_mol": {"r²SCAN+rVV10": 2.0, "rev-vdW-DF2": 2.0, "PBEsol": 2.7}}, {"assignment": "skeletal bend at C on three C and Ru", "at": "C114", "share_percent": 28, "modes": 2, "harmonic_per_cm": {"r²SCAN+rVV10": 607, "rev-vdW-DF2": 582, "PBEsol": 589}, "range_per_cm": [600, 630], "harmonic_with_D_per_cm": 536}, {"assignment": "skeletal bend at CH on two C and Ru", "at": "C113 C117 C118", "share_percent": 54, "mixed_with": "antisymmetric Ru–C stretch of CH on two C and Ru (33%)", "modes": 1, "harmonic_per_cm": {"r²SCAN+rVV10": 578, "rev-vdW-DF2": 556, "PBEsol": 563}, "harmonic_with_D_per_cm": 516, "normal_intensity_km_per_mol": {"r²SCAN+rVV10": 0.2, "rev-vdW-DF2": 0.2, "PBEsol": 3.5}, "in_plane_intensity_km_per_mol": {"PBEsol": 0.1}}, {"assignment": "antisymmetric Ru–C stretch of CH on two C and Ru", "at": "C113 C117 C119", "share_percent": 42, "coupling_percent": 15, "modes": 1, "harmonic_per_cm": {"r²SCAN+rVV10": 502, "rev-vdW-DF2": 486}, "normal_intensity_km_per_mol": {"r²SCAN+rVV10": 0.0, "rev-vdW-DF2": 5.1}, "bond_Å": {"r²SCAN+rVV10": 2.087, "rev-vdW-DF2": 2.096, "PBEsol": 2.081}, "force_constant_eV_per_Å2": 9.8}, {"assignment": "Ru–C stretch of CH on two C and Ru", "at": "C117 C118 C119", "share_percent": 44, "coupling_percent": 16, "modes": 2, "harmonic_per_cm": {"r²SCAN+rVV10": 445, "rev-vdW-DF2": 433, "PBEsol": 450}, "range_per_cm": [431, 465], "by_field_per_cm": {"normal": 431, "in_plane": 464}, "harmonic_with_D_per_cm": 417, "bond_Å": {"r²SCAN+rVV10": 2.104, "rev-vdW-DF2": 2.113, "PBEsol": 2.091}, "force_constant_eV_per_Å2": 9.1}], "strongest_left_out_for_their_coupling": ["bend of OH on Ru and Si", "torsion of OH on Si", "Ru–O stretch of OH on Ru and Si", "Ru–O stretch of O on Ru and Si"], "agreement": "rev-vdW-DF2's wavenumbers lie a mean 2.9% below r²SCAN+rVV10's, and it agrees on the order of 95 of 96 pairs of bands 20 to 200 cm⁻¹ apart. PBEsol's wavenumbers lie a mean 2.7% below r²SCAN+rVV10's, and it agrees on the order of 82 of 89 pairs of bands 20 to 200 cm⁻¹ apart."}, "after_the_step": {"moving_atoms": "RuSi₄N₂H₆O₄", "modes_given": "23 of 51", "bands": [{"assignment": "O–H stretch of weakly hydrogen-bonded OH on Ru and Si", "at": "O104", "modes": 1, "harmonic_per_cm": {"r²SCAN+rVV10": 3584, "rev-vdW-DF2": 3417, "PBEsol": 3346}, "with_anharmonicity_per_cm": 3370, "harmonic_with_D_per_cm": 2612, "normal_intensity_km_per_mol": {"r²SCAN+rVV10": 0.6, "rev-vdW-DF2": 1.0, "PBEsol": 1.7}, "bond_Å": {"r²SCAN+rVV10": 0.974, "rev-vdW-DF2": 0.987, "PBEsol": 0.992}, "force_constant_eV_per_Å2": 44.6, "hydrogen_bond": "2.21 Å from H to O"}, {"assignment": "O–H stretch of hydrogen-bonded OH on Si", "at": "O100", "modes": 1, "harmonic_per_cm": {"r²SCAN+rVV10": 3518, "rev-vdW-DF2": 3337, "PBEsol": 3181}, "with_anharmonicity_per_cm": 3294, "harmonic_with_D_per_cm": 2564, "bond_Å": {"r²SCAN+rVV10": 0.977, "rev-vdW-DF2": 0.991, "PBEsol": 1.002}, "force_constant_eV_per_Å2": 43.0, "hydrogen_bond": "1.99 Å from H to O"}, {"assignment": "antisymmetric N–H stretch of NH₂ on N and Ru", "at": "N130", "modes": 1, "harmonic_per_cm": {"r²SCAN+rVV10": 3494, "rev-vdW-DF2": 3373, "PBEsol": 3387}, "with_anharmonicity_per_cm": 3324, "harmonic_with_D_per_cm": 2584, "normal_intensity_km_per_mol": {"r²SCAN+rVV10": 11, "rev-vdW-DF2": 5.8, "PBEsol": 8.3}, "bond_Å": {"r²SCAN+rVV10": 1.017, "rev-vdW-DF2": 1.027, "PBEsol": 1.028}, "force_constant_eV_per_Å2": 39.5}, {"assignment": "symmetric N–H stretch of NH₂ on N and Ru", "at": "N130", "modes": 1, "harmonic_per_cm": {"r²SCAN+rVV10": 3397, "rev-vdW-DF2": 3283, "PBEsol": 3296}, "with_anharmonicity_per_cm": 3226, "harmonic_with_D_per_cm": 2450, "normal_intensity_km_per_mol": {"r²SCAN+rVV10": 0.7, "rev-vdW-DF2": 1.7, "PBEsol": 1.9}, "bond_Å": {"r²SCAN+rVV10": 1.018, "rev-vdW-DF2": 1.028, "PBEsol": 1.029}, "force_constant_eV_per_Å2": 39.2}, {"assignment": "N–H stretch of NH on N and Ru", "at": "N129", "modes": 1, "harmonic_per_cm": {"r²SCAN+rVV10": 3373, "rev-vdW-DF2": 3253, "PBEsol": 3281}, "with_anharmonicity_per_cm": 3197, "harmonic_with_D_per_cm": 2469, "normal_intensity_km_per_mol": {"r²SCAN+rVV10": 1.1, "rev-vdW-DF2": 5.2, "PBEsol": 3.2}, "bond_Å": {"r²SCAN+rVV10": 1.022, "rev-vdW-DF2": 1.032, "PBEsol": 1.033}, "force_constant_eV_per_Å2": 38.5}, {"assignment": "O–H stretch of hydrogen-bonded OH on Si", "at": "O105", "modes": 1, "harmonic_per_cm": {"r²SCAN+rVV10": 2637, "rev-vdW-DF2": 2483, "PBEsol": 2073}, "harmonic_with_D_per_cm": 1942, "bond_Å": {"r²SCAN+rVV10": 1.02, "rev-vdW-DF2": 1.035, "PBEsol": 1.068}, "force_constant_eV_per_Å2": 25.9, "hydrogen_bond": "1.56 Å from H to N"}, {"assignment": "scissor of NH₂ on N and Ru", "at": "N130", "modes": 1, "harmonic_per_cm": {"r²SCAN+rVV10": 1629, "rev-vdW-DF2": 1576, "PBEsol": 1560}, "harmonic_with_D_per_cm": 1208}, {"assignment": "bend of NH on N and Ru", "at": "N129", "share_percent": 63, "mixed_with": "twist of NH₂ on N and Ru (24%)", "modes": 1, "harmonic_per_cm": {"r²SCAN+rVV10": 1401, "rev-vdW-DF2": 1354}, "harmonic_with_D_per_cm": 1082}, {"assignment": "bend of OH on Si", "at": "O105", "modes": 1, "harmonic_per_cm": {"r²SCAN+rVV10": 1257, "rev-vdW-DF2": 1245}, "harmonic_with_D_per_cm": 900}, {"assignment": "twist of NH₂ on N and Ru", "at": "N130", "share_percent": 41, "mixed_with": "bend of NH on N and Ru (26%); rock of NH₂ on N and Ru (21%)", "modes": 1, "harmonic_per_cm": {"r²SCAN+rVV10": 1124, "rev-vdW-DF2": 1090, "PBEsol": 1087}, "harmonic_with_D_per_cm": 821, "normal_intensity_km_per_mol": {"r²SCAN+rVV10": 0.8, "rev-vdW-DF2": 1.5, "PBEsol": 4.0}}, {"assignment": "wag of NH₂ on N and Ru", "at": "N130", "share_percent": 37, "mixed_with": "N–N stretch of NH₂ on N and Ru (30%); skeletal bend at Ru on two N and two O (19%)", "modes": 1, "harmonic_per_cm": {"r²SCAN+rVV10": 1067, "rev-vdW-DF2": 1040, "PBEsol": 1079}}, {"assignment": "bend of OH on Si", "at": "O100", "modes": 1, "harmonic_per_cm": {"r²SCAN+rVV10": 1050, "rev-vdW-DF2": 1046, "PBEsol": 1081}, "harmonic_with_D_per_cm": 793}, {"assignment": "bend of OH on Ru and Si", "at": "O104", "share_percent": 51, "mixed_with": "Si–O stretch of O on Ru and Si (25%)", "modes": 1, "harmonic_per_cm": {"r²SCAN+rVV10": 1044, "rev-vdW-DF2": 1035, "PBEsol": 1043}}, {"assignment": "Si–O stretch of O on Ru and Si", "at": "O98", "share_percent": 55, "mixed_with": "bend of OH on Ru and Si (15%)", "modes": 1, "harmonic_per_cm": {"r²SCAN+rVV10": 1028, "rev-vdW-DF2": 982, "PBEsol": 993}, "harmonic_with_D_per_cm": 1031, "bond_Å": {"r²SCAN+rVV10": 1.585, "rev-vdW-DF2": 1.601, "PBEsol": 1.6}, "force_constant_eV_per_Å2": 31.1}, {"assignment": "Si–O stretch of OH on Si", "at": "O105", "modes": 1, "harmonic_per_cm": {"r²SCAN+rVV10": 994, "rev-vdW-DF2": 958, "PBEsol": 977}, "bond_Å": {"r²SCAN+rVV10": 1.605, "rev-vdW-DF2": 1.619, "PBEsol": 1.613}, "force_constant_eV_per_Å2": 28.7}, {"assignment": "torsion of OH on Si", "at": "O105", "share_percent": 51, "mixed_with": "wag of NH₂ on N and Ru (23%)", "modes": 1, "harmonic_per_cm": {"r²SCAN+rVV10": 960, "rev-vdW-DF2": 935}}, {"assignment": "N–N stretch of NH₂ on N and Ru", "at": "N130", "share_percent": 39, "mixed_with": "wag of NH₂ on N and Ru (26%)", "modes": 1, "harmonic_per_cm": {"r²SCAN+rVV10": 945, "rev-vdW-DF2": 922, "PBEsol": 942}, "normal_intensity_km_per_mol": {"r²SCAN+rVV10": 0.0, "rev-vdW-DF2": 0.2, "PBEsol": 2.7}, "bond_Å": {"r²SCAN+rVV10": 1.429, "rev-vdW-DF2": 1.433, "PBEsol": 1.421}, "force_constant_eV_per_Å2": 21.5}, {"assignment": "Si–O stretch of OH on Si", "at": "O100", "modes": 1, "harmonic_per_cm": {"r²SCAN+rVV10": 921, "rev-vdW-DF2": 890, "PBEsol": 903}, "harmonic_with_D_per_cm": 921, "bond_Å": {"r²SCAN+rVV10": 1.629, "rev-vdW-DF2": 1.642, "PBEsol": 1.638}, "force_constant_eV_per_Å2": 26.0}, {"assignment": "Si–O stretch of OH on Ru and Si", "at": "O104", "modes": 1, "harmonic_per_cm": {"r²SCAN+rVV10": 856, "rev-vdW-DF2": 824, "PBEsol": 839}, "harmonic_with_D_per_cm": 854, "bond_Å": {"r²SCAN+rVV10": 1.662, "rev-vdW-DF2": 1.677, "PBEsol": 1.672}, "force_constant_eV_per_Å2": 21.2}, {"assignment": "bend of NH on N and Ru", "at": "N129", "modes": 1, "harmonic_per_cm": {"r²SCAN+rVV10": 785, "rev-vdW-DF2": 758, "PBEsol": 769}, "harmonic_with_D_per_cm": 598}, {"assignment": "rock of NH₂ on N and Ru", "at": "N130", "share_percent": 51, "mixed_with": "twist of NH₂ on N and Ru (30%)", "coupling_percent": 4, "modes": 1, "harmonic_per_cm": {"r²SCAN+rVV10": 659, "rev-vdW-DF2": 640, "PBEsol": 641}, "harmonic_with_D_per_cm": 486}, {"assignment": "Ru–N stretch of NH on N and Ru", "at": "N129", "share_percent": 67, "coupling_percent": 8, "modes": 1, "harmonic_per_cm": {"r²SCAN+rVV10": 523, "rev-vdW-DF2": 508, "PBEsol": 527}, "harmonic_with_D_per_cm": 504, "normal_intensity_km_per_mol": {"r²SCAN+rVV10": 2.0, "rev-vdW-DF2": 1.1, "PBEsol": 0.0}, "bond_Å": {"r²SCAN+rVV10": 2.006, "rev-vdW-DF2": 2.008, "PBEsol": 1.993}, "force_constant_eV_per_Å2": 11.5}, {"assignment": "Ru–N stretch of NH₂ on N and Ru", "at": "N130", "share_percent": 63, "mixed_with": "skeletal bend at NH on N and Ru (20%)", "coupling_percent": 6, "modes": 1, "harmonic_per_cm": {"r²SCAN+rVV10": 453, "rev-vdW-DF2": 443, "PBEsol": 459}, "harmonic_with_D_per_cm": 417, "bond_Å": {"r²SCAN+rVV10": 2.07, "rev-vdW-DF2": 2.072, "PBEsol": 2.055}, "force_constant_eV_per_Å2": 8.4}], "strongest_left_out_for_their_coupling": ["bend of OH on Ru and Si", "skeletal bend at Ru on two N and two O", "skeletal bend at Si on four O"], "agreement": "rev-vdW-DF2's wavenumbers lie a mean 3.1% below r²SCAN+rVV10's, and it agrees on the order of 57 of 58 pairs of bands 20 to 200 cm⁻¹ apart. PBEsol's wavenumbers lie a mean 3.1% below r²SCAN+rVV10's, and it agrees on the order of 42 of 46 pairs of bands 20 to 200 cm⁻¹ apart."}, "difference_spectrum": {"about": "r²SCAN+rVV10's harmonic spectrum of the moving groups alone, after the step less before, for a field along the normal, with Gaussian lines 20 cm⁻¹ wide at half height. These are its largest peaks above 1150 cm⁻¹ that come from the bands given, each as the km/mol of one line of the same height. A band that only shifts makes a loss beside a gain, though one of the two can be too low or too weak to be listed. Gases aren't included. Nor are any groups that were held, whose intensities can change by as much or more, as an adsorbate screens or turns them.", "peaks": [{"per_cm": 3789, "mostly": "O–H stretch of OH on Ru and Si"}, {"per_cm": 3684, "mostly": "O–H stretch of weakly hydrogen-bonded OH on Si"}, {"per_cm": 3523, "mostly": "O–H stretch of hydrogen-bonded OH on Si"}, {"per_cm": 3495, "gain": 12, "mostly": "antisymmetric N–H stretch of NH₂ on N and Ru"}, {"per_cm": 3213, "loss": 2.4, "mostly": "C–H stretch of CH on two C and Ru"}, {"per_cm": 3094, "loss": 16, "mostly": "antisymmetric C–H stretch of CH₃ on C"}, {"per_cm": 3033, "mostly": "antisymmetric C–H stretch of CH₂ on two C"}, {"per_cm": 2637, "mostly": "O–H stretch of hydrogen-bonded OH on Si"}, {"per_cm": 1629, "mostly": "scissor of NH₂ on N and Ru"}, {"per_cm": 1486, "loss": 5.6, "mostly": "antisymmetric deformation of CH₃ on C"}, {"per_cm": 1401, "mostly": "bend of NH on N and Ru"}, {"per_cm": 1257, "mostly": "bend of OH on Si"}], "held_groups": "By PBEsol's forces in fields of ±0.1 V/Å, and with each bond as a local mode, the held bonds' stretches' summed normal intensity goes from 14 to 17 km/mol for 4 O–H."}, "notes": ["In PBEsol's structure before the step, bonds point up to 36° away from their directions in r²SCAN+rVV10's (most of all O104–H108), so the two methods' values are for different conformers.", "The runs after the step had spin. They started from the moments of our DFT code's search for the lowest electronic state, and r²SCAN+rVV10's held the total moment at 2 μB. No other state was tried in VASP.", "Each run's warm-up is at the atoms' fixed density, where VASP warns that the stress and forces aren't correct. Those forces aren't used."], "run_times": ["r²SCAN+rVV10 relaxation in VASP, after a rough warm-up in PBEsol, 2 runs (117 to 128 atoms): 1,613 to 4,107 s each on 32 vCPUs (AMD EPYC, Intel Xeon).", "r²SCAN+rVV10 force constants and dipole derivatives by finite differences in VASP, after a rough warm-up in PBEsol, 18 runs (117 to 128 atoms): 1,548 to 15,686 s each on 32 vCPUs (AMD EPYC, Intel Xeon).", "rev-vdW-DF2 relaxation in VASP, after a rough warm-up in PBEsol, 2 runs (117 to 128 atoms): 2,434 to 3,741 s each on 16 vCPUs (AMD EPYC).", "rev-vdW-DF2 force constants and dipole derivatives by finite differences in VASP, after a rough warm-up in PBEsol, 14 runs (117 to 128 atoms): 1,479 to 16,993 s each on 16 vCPUs (AMD EPYC, Intel Xeon).", "PBEsol relaxation in VASP, after a rough warm-up in PBEsol, 2 runs (117 to 128 atoms): 3,340 to 5,050 s each on 16 vCPUs (AMD EPYC).", "PBEsol force constants and dipole derivatives by finite differences in VASP, after a rough warm-up in PBEsol, 14 runs (117 to 128 atoms): 738 to 6,900 s each on 16 vCPUs (AMD EPYC, Intel Xeon).", "PBEsol Born charges by perturbation theory in VASP, after a rough warm-up in PBEsol (128 atoms): 5,105 s on 16 vCPUs (Intel Xeon).", "PBEsol forces in two fields along the normal in VASP, after a rough warm-up in PBEsol, 2 runs (117 to 128 atoms): 623 to 1,440 s each on 16 vCPUs (AMD EPYC)."]}